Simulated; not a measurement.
{"material": "amorphous SiO₂/largely crystalline HfO₂ with an oxide layer of 50% Po and 50% Ti", "family": "dipole layers between amorphous silica and largely crystalline hafnia", "design": {"dopant": "Po", "codopant": "Ti", "share": 50}, "added_cations_1e14_per_cm2": {"Po": 3.63, "Ti": 3.63}, "method": "Learned potentials made this structure. NEP89 quenched the two films, and PET-MAD relaxed them, and then, with every mass set to 25 u, melted the middle of the stack at 5000 K, held it at 3200 K for 4.5 ps, cooled it to 1400 K in 9 ps and then to 100 K, and relaxed it. r²SCAN at 500 eV (PAW, Γ point, dipole correction) then relaxed it for up to 12 steps, towards 0.12 eV/Å. Atoms tagged 0 stayed where the potentials put them, and those tagged 2 moved as one body. The undoped stacks' and crystalline oxides' values were calculated beforehand in the DFT code, with the same PAW files. A threshold shift is the vacuum step of a blank, which is the same stack with a layer of HfO₂, less this stack's.", "check_against_measurements": "This method missed its check: for six elements, differences between mean shifts were 0.32 V off, where 0.25 was allowed and predicting no change gives 0.44. That supports a large change's direction, and not its size. The other quantities are unchecked. No measured shift was compared for Po. Measured with Ti alone, in other stacks: about +0.25 V for 1 nm of its oxide (Maeng et al., Applied Physics Letters 96, 082905, 2010).", "limits": "There is no silicon channel, gate metal or fixed charge, and the layer was put at the interface by hand. The potentials have no explicit long-range electrostatics. PET-MAD's energies favour large dipoles more than r²SCAN's do, so it probably exaggerates differences between layers. The slab's free faces can set its gap. The melt's height is fixed by an assumed volume for each oxide, which the added thickness mostly repeats.", "note": "This is one small glass. Its step scatters from glass to glass by 0.6 to 1.2 V, depending on the layer, so only the mean of many is a prediction. A state's shares are as the DFT code divides it among the atoms, and another division would give other shares.", "zero_of_the_shifts": "The blank only adds HfO₂ to HfO₂, which should shift nothing, yet its vacuum step lies 0.26 ± 0.05 V from that of the stack with no layer, for an unknown cause. So the zero of these shifts is unsure by about that much, and those from the blank were mostly more negative than the measured ones.", "threshold_shift_of_all_cells_V": {"mean": -0.823, "standard_error": 0.069, "cells": 125, "mean_from_the_stack_with_no_layer": -0.55}, "r2SCAN": {"vacuum_step_hafnia_less_silica_eV": -1.208, "slab_gap_eV": 3.07, "highest_filled_state_shares": {"O": 0.89, "Si": 0.02, "Hf": 0.01, "Ti": 0.01, "Po": 0.07}, "lowest_empty_state_shares": {"O": 0.42, "Si": 0.01, "Hf": 0.01, "Ti": 0.09, "Po": 0.47}, "threshold_shift_V": -0.083, "largest_force_left_eV_per_angstrom": 0.2, "dopants": {"Po": {"effective_coordination_number": 4.06, "oxygen_bond_angstrom": 2.094, "share_of_its_oxygens_on_Si": 0.27, "share_of_its_oxygens_on_Hf": 0.6}, "Ti": {"effective_coordination_number": 4.04, "oxygen_bond_angstrom": 1.849, "share_of_its_oxygens_on_Si": 0.12, "share_of_its_oxygens_on_Hf": 0.62}}, "Si_O_Si_bridges": 44, "oxygens_on_one_Si": 8, "O_O_bonds": 0}, "structure_from_the_learned_potentials": {"cell_angstrom": [10.5, 10.5, 30.0], "elements": "O Si O Si O O O Si Si Si Si O O O O O O O Si O O O O O O O O Si Si O O O Si Si Si Si O O O O O Si O Si Si O O Si O O O Si Si Si O O Si O O O O O O O O O O Si Si O O Si O O O Hf Hf O O O O Hf Hf O O Hf O O O Hf Hf O Hf O O O O O O Hf Hf Hf O Hf Hf O O O O O O O O O Hf Hf Hf O O O O Hf Hf O O O Hf O O Hf O Hf Hf O Hf O O O O Hf O O O O O Ti O Ti O O O Po O O O O Ti O Po Po Po Ti O O O O O O", "tags": "000111001000100001110011001000101100001100001110000111111100111110111110122111221122221221111121112222111211111111122221222222111121212122122222111111111111111111111111", "positions_angstrom": [[5.39, 8.342, 6.131], [2.246, 3.444, 6.215], [2.34, 6.485, 8.199], [2.65, 9.298, 11.575], [8.971, 5.226, 10.932], [6.184, 9.092, 13.31], [1.194, 2.421, 5.497], [0.856, 8.887, 6.713], [7.731, 4.316, 10.4], [4.861, 2.137, 6.829], [2.404, 6.354, 6.57], [0.125, 1.775, 7.822], [9.731, 9.221, 10.691], [1.341, 10.381, 6.276], [5.27, 7.155, 8.447], [6.27, 3.005, 6.841], [5.158, 4.375, 8.69], [3.956, 2.829, 10.702], [2.751, 1.828, 11.114], [5.526, 6.665, 12.669], [3.773, 2.955, 5.922], [7.704, 4.504, 8.725], [6.378, 0.326, 15.312], [3.656, 4.982, 12.051], [3.962, 6.274, 6.201], [1.108, 8.76, 8.311], [2.455, 8.226, 10.365], [6.443, 4.4, 7.694], [5.823, 9.786, 6.745], [7.312, 9.922, 6.156], [7.641, 0.172, 10.595], [1.628, 7.661, 5.975], [5.271, 5.107, 12.35], [7.06, 1.6, 10.955], [0.986, 2.712, 8.802], [5.941, 8.342, 9.302], [6.418, 5.698, 6.702], [5.719, 9.681, 8.373], [3.239, 0.294, 11.243], [1.258, 9.626, 12.302], [4.353, 1.982, 8.381], [0.433, 1.247, 6.319], [5.031, 0.62, 6.271], [8.786, 10.09, 6.709], [10.138, 9.503, 12.26], [5.343, 8.503, 10.78], [3.655, 8.63, 12.673], [1.553, 7.498, 9.213], [9.752, 8.802, 6.446], [9.444, 0.815, 5.857], [1.853, 4.984, 5.88], [2.292, 4.304, 12.642], [0.037, 5.145, 10.507], [5.221, 8.213, 12.379], [9.531, 0.497, 12.623], [2.154, 4.587, 17.14], [6.488, 9.227, 14.93], [6.379, 2.319, 9.687], [0.121, 3.906, 9.45], [8.699, 10.322, 8.324], [7.567, 8.243, 9.484], [6.304, 4.752, 11.083], [3.689, 0.792, 15.306], [0.408, 6.586, 9.881], [1.58, 1.829, 10.005], [2.088, 3.343, 7.814], [1.013, 4.837, 11.762], [8.463, 9.585, 9.747], [4.928, 2.971, 9.459], [8.184, 2.832, 11.133], [6.015, 1.388, 12.117], [5.295, 6.881, 6.845], [8.933, 7.417, 20.28], [7.812, 0.506, 24.498], [7.484, 9.256, 22.685], [4.84, 5.607, 20.284], [7.505, 0.679, 19.198], [8.955, 0.532, 20.616], [10.253, 0.511, 24.448], [4.956, 9.263, 22.489], [3.195, 8.822, 19.656], [4.785, 1.047, 17.17], [1.122, 4.006, 22.974], [2.562, 4.005, 24.5], [5.003, 7.511, 24.447], [8.958, 5.757, 24.074], [9.722, 8.402, 13.315], [7.812, 4.006, 24.503], [2.235, 2.256, 22.686], [10.176, 2.146, 20.39], [9.958, 9.234, 20.37], [9.433, 7.536, 17.199], [7.012, 3.987, 18.396], [1.048, 2.168, 18.91], [2.562, 0.505, 24.5], [5.364, 5.215, 18.364], [5.621, 10.184, 18.509], [0.922, 0.438, 20.859], [7.484, 2.258, 22.687], [3.707, 5.756, 24.075], [3.708, 9.255, 24.074], [6.372, 4.008, 22.975], [3.642, 0.57, 20.615], [2.037, 4.09, 19.074], [2.202, 0.389, 19.187], [2.234, 9.256, 22.686], [0.802, 3.885, 20.836], [6.453, 7.413, 17.568], [0.527, 5.698, 18.965], [0.696, 9.763, 15.64], [9.709, 1.872, 15.264], [6.132, 4.018, 20.751], [5.157, 8.504, 15.65], [2.084, 4.58, 14.195], [4.765, 2.239, 20.333], [1.121, 0.507, 22.975], [8.958, 2.257, 24.076], [10.253, 4.012, 24.444], [10.207, 2.264, 22.49], [3.559, 3.811, 20.418], [7.813, 7.506, 24.5], [1.122, 7.507, 22.972], [8.958, 9.256, 24.075], [2.562, 7.505, 24.498], [10.206, 9.266, 22.488], [10.206, 5.765, 22.489], [9.946, 8.24, 15.352], [0.937, 7.695, 20.863], [6.194, 0.548, 20.88], [4.951, 9.366, 20.307], [2.234, 5.755, 22.686], [1.805, 7.52, 19.02], [6.372, 7.507, 22.974], [3.56, 1.987, 18.488], [6.371, 0.506, 22.974], [5.71, 7.482, 20.692], [7.485, 5.756, 22.688], [10.253, 7.512, 24.445], [2.998, 6.011, 19.612], [3.707, 2.256, 24.076], [4.957, 2.262, 22.492], [5.002, 4.011, 24.447], [5.003, 0.508, 24.446], [4.956, 5.765, 22.49], [7.922, 8.672, 15.326], [2.338, 5.663, 15.715], [2.243, 2.63, 12.453], [7.934, 2.044, 16.033], [3.019, 7.401, 17.209], [5.818, 2.53, 16.127], [8.046, 3.66, 16.776], [2.733, 9.462, 15.549], [7.596, 2.375, 14.041], [8.213, 9.282, 19.074], [6.051, 2.182, 18.715], [5.642, 4.151, 13.576], [8.059, 7.565, 18.303], [1.016, 6.912, 15.351], [5.444, 2.103, 14.029], [9.541, 2.362, 13.364], [9.504, 5.473, 20.321], [4.808, 6.979, 16.789], [8.04, 5.657, 18.809], [8.516, 2.865, 19.515], [3.034, 10.216, 17.408], [4.219, 5.853, 15.548], [8.181, 0.928, 17.368], [0.736, 9.345, 18.799]]}, "structure_after_r2SCAN": {"cell_angstrom": [10.5, 10.5, 30.0], "elements": "O Si O Si O O O Si Si Si Si O O O O O O O Si O O O O O O O O Si Si O O O Si Si Si Si O O O O O Si O Si Si O O Si O O O Si Si Si O O Si O O O O O O O O O O Si Si O O Si O O O Hf Hf O O O O Hf Hf O O Hf O O O Hf Hf O Hf O O O O O O Hf Hf Hf O Hf Hf O O O O O O O O O Hf Hf Hf O O O O Hf Hf O O O Hf O O Hf O Hf Hf O Hf O O O O Hf O O O O O Ti O Ti O O O Po O O O O Ti O Po Po Po Ti O O O O O O", "tags": "000111001000100001110011001000101100001100001110000111111100111110111110122111221122221221111121112222111211111111122221222222111121212122122222111111111111111111111111", "positions_angstrom": [[5.39, 8.342, 6.131], [2.246, 3.444, 6.215], [2.34, 6.485, 8.199], [2.656, 9.317, 11.568], [8.967, 5.24, 10.927], [6.245, 9.076, 13.214], [1.194, 2.421, 5.497], [0.856, 8.887, 6.713], [7.733, 4.321, 10.401], [4.861, 2.137, 6.829], [2.404, 6.354, 6.57], [0.125, 1.775, 7.822], [9.734, 9.24, 10.716], [1.341, 10.381, 6.276], [5.27, 7.155, 8.447], [6.27, 3.005, 6.841], [5.158, 4.375, 8.69], [3.984, 2.828, 10.706], [2.775, 1.835, 11.111], [5.493, 6.657, 12.662], [3.773, 2.955, 5.922], [7.704, 4.504, 8.725], [6.421, 0.362, 15.159], [3.627, 5.01, 11.988], [3.962, 6.274, 6.201], [1.108, 8.76, 8.311], [2.444, 8.231, 10.373], [6.443, 4.4, 7.694], [5.823, 9.786, 6.745], [7.312, 9.922, 6.156], [7.676, 0.192, 10.603], [1.628, 7.661, 5.975], [5.244, 5.095, 12.34], [7.08, 1.615, 10.944], [0.986, 2.712, 8.802], [5.941, 8.342, 9.302], [6.418, 5.698, 6.702], [5.719, 9.681, 8.373], [3.272, 0.303, 11.223], [1.271, 9.714, 12.274], [4.353, 1.982, 8.381], [0.433, 1.247, 6.319], [5.031, 0.62, 6.271], [8.786, 10.09, 6.709], [10.16, 9.472, 12.29], [5.306, 8.49, 10.759], [3.659, 8.658, 12.678], [1.553, 7.498, 9.213], [9.752, 8.802, 6.446], [9.444, 0.815, 5.857], [1.853, 4.984, 5.88], [2.301, 4.31, 12.624], [0.031, 5.142, 10.51], [5.213, 8.204, 12.358], [9.486, 0.37, 12.877], [2.24, 4.758, 17.184], [6.564, 9.278, 14.824], [6.387, 2.31, 9.67], [0.121, 3.906, 9.45], [8.699, 10.322, 8.324], [7.565, 8.254, 9.5], [6.306, 4.743, 11.091], [3.753, 0.976, 15.363], [0.42, 6.58, 9.89], [1.596, 1.844, 10.01], [2.088, 3.343, 7.814], [0.98, 4.799, 11.782], [8.472, 9.593, 9.758], [4.941, 2.967, 9.454], [8.204, 2.841, 11.109], [6.062, 1.41, 12.124], [5.295, 6.881, 6.845], [8.979, 7.751, 20.324], [7.88, 0.775, 24.546], [7.552, 9.525, 22.732], [4.909, 5.881, 20.345], [7.552, 0.9, 19.176], [9.017, 0.836, 20.57], [10.32, 0.78, 24.495], [5.023, 9.531, 22.536], [3.247, 9.102, 19.746], [4.834, 1.294, 17.226], [1.189, 4.275, 23.021], [2.629, 4.273, 24.548], [5.07, 7.779, 24.494], [9.025, 6.025, 24.121], [9.876, 8.278, 13.292], [7.88, 4.275, 24.55], [2.302, 2.525, 22.733], [10.26, 2.442, 20.443], [10.024, 9.52, 20.401], [9.497, 7.727, 17.212], [7.12, 4.289, 18.539], [1.142, 2.442, 18.978], [2.63, 0.774, 24.547], [5.44, 5.459, 18.435], [5.671, 10.439, 18.536], [0.982, 0.699, 20.905], [7.552, 2.526, 22.734], [3.774, 6.024, 24.122], [3.775, 9.523, 24.121], [6.439, 4.276, 23.022], [3.718, 0.848, 20.682], [2.117, 4.363, 19.139], [2.275, 0.653, 19.265], [2.302, 9.525, 22.733], [0.87, 4.19, 20.878], [6.482, 7.702, 17.642], [0.632, 5.979, 18.955], [0.76, 9.861, 15.58], [9.848, 2.266, 15.297], [6.215, 4.288, 20.79], [5.241, 8.554, 15.557], [2.112, 4.605, 14.182], [4.855, 2.508, 20.39], [1.188, 0.775, 23.022], [9.026, 2.525, 24.123], [10.32, 4.28, 24.492], [10.274, 2.532, 22.537], [3.639, 4.08, 20.475], [7.88, 7.775, 24.547], [1.19, 7.775, 23.019], [9.025, 9.525, 24.122], [2.629, 7.773, 24.545], [10.274, 9.534, 22.536], [10.273, 6.034, 22.536], [10.036, 8.299, 15.337], [0.976, 7.915, 20.884], [6.279, 0.808, 20.902], [5.008, 9.63, 20.379], [2.302, 6.023, 22.733], [1.891, 7.783, 19.055], [6.439, 7.775, 23.021], [3.654, 2.23, 18.55], [6.439, 0.774, 23.021], [5.778, 7.756, 20.74], [7.552, 6.024, 22.735], [10.321, 7.78, 24.492], [3.09, 6.29, 19.647], [3.775, 2.524, 24.123], [5.024, 2.53, 22.539], [5.07, 4.279, 24.494], [5.07, 0.776, 24.493], [5.023, 6.033, 22.538], [8.008, 8.75, 15.229], [2.402, 5.703, 15.673], [2.273, 2.633, 12.457], [8.043, 2.49, 16.047], [3.17, 7.752, 17.262], [5.946, 2.614, 16.074], [8.046, 4.081, 16.803], [2.786, 9.627, 15.656], [7.68, 2.53, 14.016], [8.308, 9.567, 19.016], [6.14, 2.462, 18.756], [5.529, 4.124, 13.561], [8.125, 7.821, 18.327], [1.149, 7.028, 15.409], [5.505, 2.053, 14.045], [9.598, 2.325, 13.352], [9.648, 5.83, 20.365], [4.881, 7.174, 16.806], [8.119, 5.967, 18.912], [8.68, 3.326, 19.609], [3.062, 10.48, 17.465], [4.24, 5.986, 15.606], [8.225, 1.341, 17.371], [0.809, 9.6, 18.842]]}, "run_times": ["melt and quench of 2 cells with the learned potential PET-MAD, 64 runs (168 atoms): 2,137 to 4,847 s each on 4 vCPUs (AMD EPYC, Intel Xeon).", "r²SCAN relaxation, 127 runs (168 atoms): 443 to 2,405 s each on 16 vCPUs (AMD EPYC, Intel Xeon).", "HSE06 single point, 4 runs (168 atoms): 873 to 1,854 s each on 16 vCPUs (AMD EPYC, Intel Xeon)."]}